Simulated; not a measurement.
{"subject": "Diffusion of one Co adatom on one layer of pseudomorphic Co on Cu(100)", "series": ["Adatoms on one layer of pseudomorphic Co on Cu(100), in which the adatom changes", "Co adatoms on Cu(100), with a pseudomorphic cap beneath them, in which the cap changes"], "method": {"PBEsol": "Plane-wave PAW in the DFT code, with a cutoff of 420 eV (the middle of a smooth one), 3 × 3 k-points centred on Γ, Gaussian smearing of 0.15 eV extrapolated to zero, and a dipole correction. Spin is collinear, with a free moment. Each site and saddle is converged to 0.03 eV/Å on DFT's own forces, and each saddle's DFT curvature along its path is negative or nearly zero, unless a doubt says otherwise. Forces had an SCF tolerance of 1e-6 eV an atom, which is looser than the default. Each energy had the default, and the program's search for lower electronic states. In a magnetic slab that search keeps the order of the slab's moments.", "r²SCAN+rVV10": "Converged in the same way at its own lattice constant (-0.1%), with a cutoff of 510 eV. Its points began at PBEsol's, and it had no search of its own for other sites or paths.", "RPBE": "Converged in the same way at its own lattice constant (+3.1%), with a cutoff of 420 eV. Its points began at PBEsol's, and it had no search of its own for other sites or paths.", "search": "The learned potential PET-OMat-S v1.0.0, corrected to this case's 12 PBEsol points, proposed the structures. From 5 unlike places it found 1 site and traced 1 path between sites, and 2 exchanges with one surface atom, of which DFT followed the lowest if it came within about 0.6 eV of the hops. Every energy here is DFT's, but which sites a saddle joins, and the stability of each point in other directions, rest on that corrected potential.", "left_out": "The energies have no zero-point or thermal part, and no spin–orbit coupling. The cell is neutral, and the surface has no defects but those named."}, "known_errors": ["No measurement on a strained, capped, alloyed or partly covered metal was compared. Against 87 measured barriers on flat faces, mostly of metals, r²SCAN+rVV10's median error is 26% (0.08 eV), more often too high than too low, which misses our mark of 20%. Between cases that share an adatom or a substrate and differ by over 0.1 eV, it has the right order in 169 of 186 pairs, with a mean error of 47% of the mean difference. The measurements have errors too, and those of different laboratories sometimes differ severalfold. On the 67 that all three have, the median errors are 25% in r²SCAN+rVV10, 26% in PBEsol and 19% in RPBE.", "Against 26 measured adsorption energies of metal atoms, nearly all on metals, r²SCAN+rVV10's median error is 26% (0.53 eV; always guessing the measured median gives 15%), and it binds too strongly in 21. That misses our mark of 10%.", "A harder search from other starts, begun on another potential, was made for 24 random cases of this sort. It changed none of 31 barriers by over 0.03 eV, and 2 more had a value in only one of the searches. Rearranged structures are only met by chance, and it met one over 0.1 eV below the usual search's lowest in 1 of those cases. In one its lowest site was 1.6 eV (20%) higher.", "In 15 random cases on flat metals, two more layers with a finer k-mesh and more vacuum changed barriers by a mean of 0.01 eV (2% of their mean size) and at most 0.03 eV, and adsorption energies by a mean of 0.04 eV (1% or less of their mean size) and at most 0.14 eV. In 1 case the larger cell gave no barrier. In one more the two cells' lowest sites were unlike structures, 2.8 eV apart.", "In 11 random cases on flat metals, a wider cell changed barriers by a mean of 0.01 eV (3% of their mean size) and at most 0.07 eV, and adsorption energies by a mean of 0.04 eV (1% of their mean size) and at most 0.11 eV. In one more the two cells' lowest sites were unlike structures, 1.1 eV apart."], "meanings": "An adsorption energy is from the clean slab and the free atom, and is negative where the atom binds. A barrier for hopping is the highest saddle on the lowest route that was found from the adatom's lowest site to a copy of it, less that site's energy. A structure counts as rearranged, and not as a site, if an atom of the slab has left its place, or if the adatom lies over 2 Å below where it would touch the slab from above (by covalent radii). In an exchange the adatom takes a surface atom's place, and that atom becomes the adatom. Its barrier also counts from the lowest site.", "energies_eV": {"barrier for hopping, in the easiest direction": {"PBEsol": 0.841, "r²SCAN+rVV10": 0.716, "RPBE": 0.698}, "barrier for exchange with a surface atom": {"PBEsol": 0.477, "r²SCAN+rVV10": 1.038, "RPBE": 0.49}, "adsorption energy": {"PBEsol": -5.472, "r²SCAN+rVV10": -4.282, "RPBE": -4.093}}, "agreement_between_methods": ["The barrier for hopping spans 0.143 eV among these 3 methods, or 19% of their mean size.", "The adsorption energy spans 1.379 eV among these 3 methods, or 30% of their mean size.", "Of the easiest hop and exchange, the easiest hop is lower in r²SCAN+rVV10, while exchange is lower in PBEsol and RPBE.", "They agree on the sign of each energy that more than one of them gives."], "rates_per_second": {"about": "At 25, 100, 250 and 400 °C, for crossing one copy of that saddle from the site that its barrier counts from, by transition-state theory with no tunnelling or recrossing. Every method takes PBEsol's prefactors, which treat the adatom alone, on a held slab, as a quantum harmonic oscillator. The prefactors haven't been checked against measurements, and an error of 0.1 eV in a barrier changes a rate 49-fold at 25 °C and 5.6-fold at 400 °C.", "hopping, in the easiest direction": {"prefactor": "3.3e12, 3.3e12, 3.3e12, 3.3e12 (from vibrations of 4.8, 4.8 and 5.6 THz at the site, and 5.7 and 6.9 THz across the saddle)", "PBEsol": "2.0e-2, 1.4e1, 2.6e4, 1.7e6", "r²SCAN+rVV10": "2.6e0, 7.0e2, 4.1e5, 1.4e7", "RPBE": "5.2e0, 1.2e3, 6.2e5, 1.9e7", "fastest_over_slowest": "2.6e2, 85, 24, 12"}, "exchange with a surface atom": {"prefactor": "3.3e12, 3.3e12, 3.3e12, 3.3e12 (assumed to be that for hopping in the easiest direction, so these rates may be tenfold off or more)", "PBEsol": "2.8e4, 1.2e6, 8.3e7, 8.8e8", "r²SCAN+rVV10": "9.3e-6, 3.1e-2, 3.3e2, 5.5e4", "RPBE": "1.7e4, 7.9e5, 6.2e7, 7.0e8", "fastest_over_slowest": "3.0e9, 3.8e7, 2.5e5, 1.6e4"}}, "routes_in_PBEsol": {"barrier for hopping, in the easiest direction": "Routes of this height span the whole plane. On the corrected potential one of them has 1 move, of 2.5 Å, and advances by (0.0, 2.5) Å.", "barrier for exchange with a surface atom": "On the corrected potential the Co atom that is pushed out ends 3.6 Å from where the adatom was."}, "sites_and_saddles_in_PBEsol": {"lowest site": {"place": "a fourfold hollow", "nearest_neighbours_A": "4 Co at 2.26", "height_over_the_clean_slab's_outermost_atom_A": 1.19, "most_displaced_atom_of_the_slab": "Co, by 0.17 Å", "adatom's_Bader_charge_e": -0.03, "adatom's_Hirshfeld_moment_muB_along_the_top_layer's": 2.03, "change_in_the_work_function_eV": -0.14, "atoms_around_the_adatom_A": "Co 0.00 0.00 0.00; Co -1.38 1.38 -1.15; Co -1.38 -1.38 -1.15; Co 1.38 1.38 -1.15; Co 1.38 -1.38 -1.15; Cu 0.00 0.00 -2.79; Cu -2.51 0.00 -2.92; Cu 0.00 2.51 -2.92; Cu 0.00 -2.51 -2.92; Cu 2.51 0.00 -2.92; Co -1.27 3.78 -1.20; Co -3.78 1.26 -1.20; Co -3.78 -1.27 -1.20; Co 1.27 3.78 -1.20; Co 1.27 -3.78 -1.20; Co 3.79 1.26 -1.20; Co -1.27 -3.79 -1.20; Co 3.79 -1.27 -1.20"}, "saddle of the hop": {"energy_over_the_lowest_site_eV": 0.841, "place": "a bridge", "nearest_neighbours_A": "2 Co at 2.12", "height_over_the_clean_slab's_outermost_atom_A": 1.45, "most_displaced_atom_of_the_slab": "Co, by 0.23 Å", "adatom's_Bader_charge_e": 0.08, "adatom's_Hirshfeld_moment_muB_along_the_top_layer's": 2.1, "change_in_the_work_function_eV": -0.27, "adatom's_rough_share_of_the_motion_along_the_path": 0.92, "atoms_around_the_adatom_A": "Co 0.00 0.00 0.00; Co 1.48 0.00 -1.52; Co -1.48 0.00 -1.52; Co 1.25 -2.47 -1.40; Co 1.25 2.47 -1.40; Co -1.25 2.47 -1.40; Co -1.25 -2.47 -1.40; Cu 0.00 1.25 -3.17; Cu 0.00 -1.25 -3.17; Co 3.81 0.00 -1.48; Co -3.81 0.00 -1.48"}, "saddle of the exchange": {"energy_over_the_lowest_site_eV": 0.477, "nearest_neighbours_A": "1 Co at 2.19, 2 Co at 2.20, 1 Cu at 2.37, 1 Co at 2.57", "height_over_the_clean_slab's_outermost_atom_A": 0.52, "most_displaced_atom_of_the_slab": "Co, by 1.21 Å, with its neighbours 1 Co at 2.19, 2 Co at 2.20, 1 Cu at 2.37, 1 Co at 2.57 Å", "adatom's_Bader_charge_e": -0.04, "adatom's_Hirshfeld_moment_muB_along_the_top_layer's": 1.72, "change_in_the_work_function_eV": 0.08, "adatom's_rough_share_of_the_motion_along_the_path": 0.44, "atoms_around_the_adatom_A": "Co 0.00 0.00 0.00; Co -1.55 -1.55 0.00; Co -0.87 1.97 -0.48; Co 1.97 -0.87 -0.48; Cu 0.53 0.53 -2.25; Co 1.78 1.78 -0.50; Cu -1.96 0.40 -2.09; Cu 0.40 -1.96 -2.09; Co -3.52 -0.69 -0.48; Co -0.69 -3.52 -0.48; Cu -2.08 -2.08 -2.26; Co -3.31 1.75 -0.51; Co 1.76 -3.31 -0.51; Cu 0.49 3.01 -2.28; Cu 3.02 0.49 -2.28; Cu -0.78 -0.78 -4.02"}}, "clean_surface": {"work_function_eV": {"PBEsol": 4.96, "r²SCAN+rVV10": 4.82, "RPBE": 4.54}, "top_layer's_d_band_centre_from_the_Fermi_level_eV": {"PBEsol": {"Co": -1.38}}, "largest_Hirshfeld_moment_of_an_atom_muB": {"PBEsol": 1.8, "r²SCAN+rVV10": 2.04, "RPBE": 1.9}}, "free_atom": {"moment_muB": {"PBEsol": 3.0, "r²SCAN+rVV10": 3.0, "RPBE": 3.0}}, "run_times": ["r²SCAN+rVV10 relaxation of a bulk metal in the DFT code (1 atoms): 8 s on 8 vCPUs (AMD EPYC).", "r²SCAN+rVV10 relaxation of a clean slab (80 atoms): 4,000 s on 16 vCPUs (AMD EPYC).", "PBEsol relaxation of a bulk metal in the DFT code (1 atoms): 7 s on 8 vCPUs (AMD EPYC).", "PBEsol relaxation of a clean slab, 2 runs (80 atoms): 44 to 218 s each on 16 vCPUs (AMD EPYC).", "search for sites and paths on the learned potential PET-OMat-S v1.0.0 (81 atoms): 118 s on 8 vCPUs (AMD EPYC).", "PBEsol single points that steer the search in the DFT code, 3 runs (81 atoms): 535 to 993 s each on 16 vCPUs (AMD EPYC 9755, Intel Xeon).", "search for sites and paths on the learned potential PET-OMat-S v1.0.0, corrected to the DFT points so far, 2 runs (81 atoms): 109 to 244 s each on 8 vCPUs (AMD EPYC, Intel Xeon).", "PBEsol points that settle a minimum, and its search for lower states, in the DFT code (81 atoms): 783 s on 16 vCPUs (Intel Xeon).", "PBEsol points that settle a saddle, and its search for lower states, in the DFT code, 2 runs (81 atoms): 408 to 1,168 s each on 16 vCPUs (AMD EPYC, AMD EPYC 9755).", "PBEsol single point of a clean slab, with the search for lower states, in the DFT code (80 atoms): 221 s on 16 vCPUs (AMD EPYC).", "PBEsol states of a free atom in the DFT code (1 atoms): 26 s on 8 vCPUs (AMD EPYC).", "PBEsol single points for the adatom's vibrations in the DFT code, 2 runs (81 atoms): 538 to 798 s each on 16 vCPUs (Intel Xeon).", "r²SCAN+rVV10 single point of a clean slab, with the search for lower states, in the DFT code (80 atoms): 2,545 s on 16 vCPUs (AMD EPYC).", "r²SCAN+rVV10 states of a free atom in the DFT code (1 atoms): 152 s on 8 vCPUs (AMD EPYC).", "r²SCAN+rVV10 points that settle a minimum, and its search for lower states, in the DFT code (81 atoms): 7,716 s on 16 vCPUs (Intel Xeon 6975P-C).", "r²SCAN+rVV10 points that settle a saddle, and its search for lower states, in the DFT code, 2 runs (81 atoms): 3,082 to 6,669 s each on 16 vCPUs (AMD EPYC, Intel Xeon).", "RPBE relaxation of a bulk metal in the DFT code (1 atoms): 6 s on 8 vCPUs (AMD EPYC).", "RPBE relaxation of a clean slab, 2 runs (80 atoms): 89 to 459 s each on 16 vCPUs (AMD EPYC).", "RPBE single point of a clean slab, with the search for lower states, in the DFT code (80 atoms): 403 s on 16 vCPUs (AMD EPYC).", "RPBE states of a free atom in the DFT code (1 atoms): 30 s on 8 vCPUs (AMD EPYC).", "RPBE points that settle a minimum, and its search for lower states, in the DFT code (81 atoms): 1,450 s on 16 vCPUs (Intel Xeon).", "RPBE points that settle a saddle, and its search for lower states, in the DFT code, 2 runs (81 atoms): 1,547 to 2,643 s each on 16 vCPUs (AMD EPYC 9755, Intel Xeon 6975P-C)."]}